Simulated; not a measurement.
{"formula": "KSr2NpBr8", "space_group": "P2/m", "property": "band gap", "method": {"name": "HSE06, without phonons or spin–orbit coupling", "program": "dft", "known_error": "We have no test on such magnets, and in our tests on four magnetic dioxides of actinides HSE06 missed the measured gap by 0.3 eV on average."}, "notes": ["The least direct gap is taken within one spin.", "Spin–orbit coupling, which is left out, splits a partly filled f shell, and may change this gap markedly.", "Coordinates of k are in the reciprocal axes of the conventional cell.", "The remaining notes are on the crystal's structure and ground state.", "A partly filled 5f shell has several states in r²SCAN, and a calculation can end in one that is up to 0.1 eV per atom above the lowest, with another gap and another ranking of the magnetic orders.", "The ground state's moments on neptunium are the spins alone, without the orbital moments that spin–orbit coupling brings. The real moments on neptunium, and their order, may be quite different, or they may vanish.", "r²SCAN puts the filled 5f levels of neptunium too high and the empty ones too low, so the real gap may be much wider than r²SCAN's, as it was by 1.5 to 2 eV in our tests of three dioxides.", "r²SCAN+rVV10 can choose the wrong magnetic order, or give one to a crystal that really has none."], "caution": "The crystal's structure or ground state is in some doubt; see the notes after the results.", "values": {"band_gap_eV": 3.78, "gap_type": "indirect, but nearly direct", "valence_top_at": "Γ", "conduction_bottom_at": "zone-boundary point k = (0, 0.5, 0.5)", "least_direct_gap_eV": 3.79, "least_direct_gap_at": "Γ", "band_gap_with_spin_orbit_eV": null}, "structure": {"cell": {"a": 6.89, "b": 9.252, "c": 7.001, "beta": 90.14}, "sites": [["K", "1a", 0, 0, 0], ["Sr", "2l", 0.5, 0.2458, 0.5], ["Np", "1b", 0, 0.5, 0], ["Br", "2m", 0.2535, 0, 0.3702], ["Br", "2n", 0.2458, 0.5, 0.3452], ["Br", "4o", 0.252, 0.2768, 0.8572]], "relaxed_in": "r²SCAN+rVV10", "starting_structure": "a calculated one from the Alexandria database"}, "ground_state": {"method": "r²SCAN+rVV10", "program": "dft", "energy_above_hull_meV_per_atom": 81, "band_gap_eV": 1.9, "band_gap_with_spin_orbit_eV": 1.75, "magnetic_order": "ferromagnetic", "kind_of_order_is_decided_in_this_method": false}, "notes_on_the_results": {"notes": ["Both edges belong to the majority spin.", "HSE06 with spin–orbit coupling isn't set up here for magnets. The change that the coupling makes in r²SCAN+rVV10 would leave a gap of 3.63 eV, but what it does to this partly filled shell there needn't hold in HSE06.", "The remaining notes are on the crystal's structure and ground state.", "The magnetic order is undecided, since the lowest states are too close to rank with confidence."]}, "run_times": {"this_property": ["HSE06 single point with band energies (12 atoms, 3×3×3 k-mesh, bands at 7 k-points, spin-polarised): 9.4 min on 16 vCPUs (Intel Xeon).", "HSE06 single point with band energies (12 atoms, 3×3×3 k-mesh, bands at 7 k-points, spin-polarised): 6.3 min on 32 vCPUs (Intel Xeon).", "PBEsol+U single point, 3 runs (12 atoms, 8 k-points, spin-polarised): 15 to 60 s each on 4 vCPUs (Intel Xeon), summing to 2.0 min.", "PBEsol+U search for the lowest filling of the orbitals (12 atoms, 8 k-points, spin-polarised, light settings): 2.8 min on 4 vCPUs (Intel Xeon).", "Together these used 6.2 vCPU-hours."]}}